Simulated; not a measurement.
{"formula": "LaY3O6", "space_group": "Ia-3", "property": "core-level binding energy in X-ray photoemission", "of": {"line": "La 3d5/2"}, "method": {"name": "HSE06 without the valence electrons' spin–orbit coupling, with a core electron taken out of one atom in a supercell of 40 atoms, and the valence electrons relaxed (ΔSCF)", "program": "dft", "known_error": "In our tests without moments, this calculation in HSE06 put 15 measured lines of elements past Ti too low by 0.4 to 2.8 eV, so only differences between one element's crystals should be set against measurements."}, "notes": ["The hole leaves the supercell charged. The DFT code adds 0.63 eV for its periodic images, with the electrons' permittivity of 3.8 that it gives in r²SCAN.", "Counted from the valence band's top, an energy tells as much of that top as of the atom's charge, and a spectrum that is counted from the Fermi level would lie higher.", "A real line of La is often split, since a hole can change the filling of the f shell or couple to it, and this gives only one energy for it.", "The energies are the calculation's own, with no measured line to set their scale. In the supercell, the DFT code's search for a lower state of the electrons was off. Satellites, vibrations and surfaces are left out.", "The remaining notes are on the crystal's structure and ground state.", "The gap in r²SCAN is typically 20 to 30% too narrow, by our tests."], "values": {"binding_energy_from_the_valence_band_top_eV": 826.3, "counted_from": "the valence band's top"}, "structure": {"cell": {"a": 10.801}, "sites": [["La", "8a", 0, 0, 0], ["Y", "24d", 0.2787, 0, 0.25], ["O", "48e", 0.1046, 0.1466, 0.6312]], "relaxed_in": "r²SCAN", "starting_structure": "an ordered model of a disordered alloy, made by putting other elements into a structure from the Materials Project or the Crystallography Open Database and relaxing it with the learned potential PET-OMat"}, "ground_state": {"method": "r²SCAN", "program": "dft", "energy_above_hull_meV_per_atom": 26, "magnetic_order": "none"}, "notes_on_the_results": {"notes": ["The same calculation in plain r²SCAN gives 828.78 eV. Part of that difference is the core's own, and alike in all of the element's crystals."]}, "run_times": {"this_property": ["HSE06 single point (40 atoms, 2×2×2 k-mesh): 26 s on 16 vCPUs (AMD EPYC).", "r²SCAN DFPT permittivity and Born charges with their ground state (40 atoms, 3×3×3 k-mesh, further k-points of its own for the field's response): 27 s on 16 vCPUs (AMD EPYC).", "pydefect, image-charge correction: 2 s on 4 vCPUs (AMD EPYC).", "HSE06 ΔSCF core-level binding energy from a ground state and a spin-polarised core-hole run (40 atoms, 2×2×2 k-mesh): 15 min on 16 vCPUs (Intel Xeon).", "r²SCAN single point (40 atoms, 2×2×2 k-mesh): 12 s on 4 vCPUs (AMD EPYC).", "r²SCAN ΔSCF core-level binding energy from a ground state and a spin-polarised core-hole run (40 atoms, 2×2×2 k-mesh): 41 s on 16 vCPUs (Intel Xeon).", "Together these used 4.3 vCPU-hours."]}}